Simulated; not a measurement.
{"formula": "K3Sc(IO3)6", "space_group": "P-1", "property": "electric field gradients and quadrupole couplings", "method": {"name": "r²SCAN", "program": "dft", "known_error": "In our tests on 74 crystals, 83 quadrupole couplings of various elements lay typically 10% from the measured ones, and within 25% four times in five, though small ones can be far off."}, "notes": ["The gradients are for atoms at rest. Vzz is the tensor's principal value of largest size. A coupling is the size of eQVzz/h, for the isotope's tabulated quadrupole moment Q (Stone, IAEA, INDC(NDS)-0833, 2021). A site's number counts its element's sites in the structure's order.", "Spin–orbit coupling is left out, which can move the gradients at and beside I. In our tests it moved some heavy elements' by next to nothing, and Bi's in Bi₂Se₃ by over half.", "The remaining notes are on the crystal's structure and ground state.", "The gap in r²SCAN is typically 20 to 30% too narrow, by our tests."], "caution": "Some of these results are doubtful; see the notes after them.", "values": {"sites": {"K1": {"Vzz_1e21_V_per_m2": 2.05, "asymmetry": 0.8, "isotope": "39K", "quadrupole_coupling_size_MHz": 2.98, "highest_NQR_line_MHz": 1.64}, "K2": {"Vzz_1e21_V_per_m2": 0.5, "asymmetry": 0.59, "isotope": "39K", "quadrupole_coupling_size_MHz": 0.734, "highest_NQR_line_MHz": 0.387}, "Sc": {"Vzz_1e21_V_per_m2": 2.2, "asymmetry": 0.7, "isotope": "45Sc", "quadrupole_coupling_size_MHz": 11.7, "highest_NQR_line_MHz": 2.38}, "I1": {"Vzz_1e21_V_per_m2": -55.6, "asymmetry": 0.29, "Vzz_axis": "at 53° to its shortest bond (to O)", "isotope": "127I", "quadrupole_coupling_size_MHz": 925, "highest_NQR_line_MHz": 273}, "I2": {"Vzz_1e21_V_per_m2": -56.0, "asymmetry": 0.24, "Vzz_axis": "at 57° to its shortest bond (to O)", "isotope": "127I", "quadrupole_coupling_size_MHz": 931, "highest_NQR_line_MHz": 276}, "I3": {"Vzz_1e21_V_per_m2": -57.0, "asymmetry": 0.32, "Vzz_axis": "at 55° to its shortest bond (to O)", "isotope": "127I", "quadrupole_coupling_size_MHz": 949, "highest_NQR_line_MHz": 279}, "O1": {"Vzz_1e21_V_per_m2": 14.1, "asymmetry": 0.09, "isotope": "17O", "quadrupole_coupling_size_MHz": 8.75, "highest_NQR_line_MHz": 2.62}, "O2": {"Vzz_1e21_V_per_m2": 13.9, "asymmetry": 0.12, "isotope": "17O", "quadrupole_coupling_size_MHz": 8.59, "highest_NQR_line_MHz": 2.57}, "O3": {"Vzz_1e21_V_per_m2": 13.4, "asymmetry": 0.2, "isotope": "17O", "quadrupole_coupling_size_MHz": 8.3, "highest_NQR_line_MHz": 2.47}, "O4": {"Vzz_1e21_V_per_m2": 13.1, "asymmetry": 0.06, "isotope": "17O", "quadrupole_coupling_size_MHz": 8.13, "highest_NQR_line_MHz": 2.44}, "O5": {"Vzz_1e21_V_per_m2": 14.1, "asymmetry": 0.13, "isotope": "17O", "quadrupole_coupling_size_MHz": 8.72, "highest_NQR_line_MHz": 2.61}, "O6": {"Vzz_1e21_V_per_m2": 12.4, "asymmetry": 0.04, "isotope": "17O", "quadrupole_coupling_size_MHz": 7.69, "highest_NQR_line_MHz": 2.31}, "O7": {"Vzz_1e21_V_per_m2": 13.7, "asymmetry": 0.22, "isotope": "17O", "quadrupole_coupling_size_MHz": 8.46, "highest_NQR_line_MHz": 2.52}, "O8": {"Vzz_1e21_V_per_m2": 15.4, "asymmetry": 0.07, "isotope": "17O", "quadrupole_coupling_size_MHz": 9.53, "highest_NQR_line_MHz": 2.86}, "O9": {"Vzz_1e21_V_per_m2": 15.1, "asymmetry": 0.15, "isotope": "17O", "quadrupole_coupling_size_MHz": 9.32, "highest_NQR_line_MHz": 2.78}}}, "structure": {"cell": {"a": 6.927, "b": 7.057, "c": 10.615, "alpha": 98.32, "beta": 108.69, "gamma": 102.63}, "sites": [["K", "1a", 0, 0, 0], ["K", "2i", 0.3749, 0.0379, 0.7931], ["Sc", "1g", 0, 0.5, 0.5], ["I", "2i", 0.141, 0.556, 0.88], ["I", "2i", 0.2159, 0.9659, 0.3986], ["I", "2i", 0.4378, 0.4652, 0.3062], ["O", "2i", 0.0033, 0.8572, 0.2348], ["O", "2i", 0.0565, 0.5973, 0.7056], ["O", "2i", 0.1089, 0.4223, 0.1011], ["O", "2i", 0.1135, 0.8115, 0.5021], ["O", "2i", 0.298, 0.8072, 0.9671], ["O", "2i", 0.3092, 0.4688, 0.5436], ["O", "2i", 0.3848, 0.1958, 0.2628], ["O", "2i", 0.4133, 0.848, 0.3755], ["O", "2i", 0.4471, 0.4632, 0.8166]], "relaxed_in": "r²SCAN", "starting_structure": "a guess, made by putting other elements into another crystal's structure, and relaxing or resizing it with learned potentials"}, "ground_state": {"method": "r²SCAN", "program": "dft", "energy_above_hull_meV_per_atom": 0, "magnetic_order": "none"}, "notes_on_the_results": {"notes": ["By Löwdin's projections, I1's p orbital along the axis of Vzz holds 1.13 electrons, and the two across it 0.84 each on average; I2's p orbital along the axis of Vzz holds 1.18 electrons, and the two across it 0.84 each on average; I3's p orbital along the axis of Vzz holds 1.15 electrons, and the two across it 0.84 each on average. These counts move charge from anions to cations, so they compare only between sites with like neighbours, and to about 0.03 electron. In our tests such counts followed large changes of a gradient, but not always those of about 10%.", "Where the asymmetry is near 1, Vzz's sign and axis say little."]}, "run_times": {"this_property": ["r²SCAN single point with electric field gradients (28 atoms, 96 k-points): 55 s on 16 vCPUs (Intel Xeon).", "r²SCAN single point (28 atoms, 96 k-points): 54 s on 16 vCPUs (Intel Xeon).", "Together these used 29 vCPU-minutes."]}}